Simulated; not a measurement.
{"formula": "BiAsSe3", "space_group": "P2_1/m", "property": "band gap", "method": {"name": "HSE06, without phonons or spin–orbit coupling, but for the values that name the coupling", "program": "dft", "known_error": "In our tests on 56 compounds of Tl, Pb or Bi, HSE06 without spin–orbit coupling missed the measured gap by 0.5 eV on average, and was usually too wide."}, "notes": ["HSE06's band edges were sought on its k-mesh, at points where the ground state's bands lie at or near their edges, and where its own levels pointed to a narrower gap. So a place that symmetry doesn't fix is usually taken from those bands, and is only rough.", "The change that spin–orbit coupling makes to the gap is from HSE06 made self-consistent with it.", "The gap with the coupling is the one to compare with measurement.", "In our tests on 16 gaps under 4 eV, HSE06 with the coupling was 0.2 eV narrower than measured on average, and it can be 1 eV narrower in an ionic crystal.", "Coordinates of k are in the reciprocal axes of the conventional cell.", "The remaining notes are on the crystal's structure and ground state.", "The ground state's two gaps alone don't show whether spin–orbit coupling has inverted the bands."], "structure": {"cell": {"a": 6.305, "b": 3.93, "c": 10.842, "beta": 96.2}, "sites": [["Bi", "2e", 0.1861, 0.25, 0.1335], ["As", "2e", 0.2596, 0.25, 0.4812], ["Se", "2e", 0.577, 0.25, 0.3692], ["Se", "2e", 0.7568, 0.25, 0.055], ["Se", "2e", 0.9303, 0.25, 0.6738]], "relaxed_in": "r²SCAN+rVV10", "starting_structure": "a calculated one from the Alexandria database"}, "values": {"band_gap_eV": 0.74, "gap_type": "indirect", "valence_top_at": "near k = (0.14, 0, −0.02)", "conduction_bottom_at": "zone-boundary point k = (0.5, 0, −0.5)", "least_direct_gap_eV": 1.1, "least_direct_gap_at": "Γ", "band_gap_with_spin_orbit_eV": 0.3, "least_direct_gap_with_spin_orbit_eV": 0.77}, "ground_state": {"method": "r²SCAN+rVV10", "program": "dft", "energy_above_hull_meV_per_atom": 66, "band_gap_eV": 0.52, "band_gap_with_spin_orbit_eV": 0.14, "magnetic_order": "none"}, "run_times": {"this_property": ["HSE06 single point with band energies, 3 runs (10 atoms): from 29 s (18 k-points, bands at 8 k-points) to 53 s (70 k-points, bands at 7 k-points) on 16 vCPUs (AMD EPYC), summing to 2.0 min.", "HSE06+SOC single point with band energies, 2 runs (10 atoms, 36 k-points): 2.2 min (bands at 2 k-points) and 2.9 min (bands at 5 k-points) on 32 vCPUs (AMD EPYC).", "Together these used 3.2 vCPU-hours."]}}